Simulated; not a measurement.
{"reaction": "GaH2(NiPr2) → GaH3 + iPrN=CMe2", "what": "β-Hydride elimination from NiPr2 in (diisopropylamido)dihydridogallium, in the gas", "ligands": {"NiPr2": "diisopropylamido"}, "about": "Each species is calculated as one uncharged molecule in vacuum, in its lowest form found, whatever its form in a real solid, liquid or vapour. Molecules are chosen to fill series, and some have never been made.", "series": ["β-Hydride elimination from NiPr2 in MH2(NiPr2), in the gas", "β-Hydride elimination from X in GaH2X, in the gas", "β-Hydride elimination from NiPr2 in Ga(NiPr2)Z2, in the gas"], "method": {"program": "The DFT code, in Gaussian basis sets, with all electrons and scalar relativity (X2C).", "structures": "Shapes, conformers and spins were searched with the learned potential OrbMol-v2. The lowest few of each spin were then relaxed in PBE0-D3(BJ), which also gave the harmonic vibrations. That used x2c-TZVPPall on C and H, and the energies' basis on other atoms.", "energies": "Single points on those structures, each with a search for lower electronic states, in x2c-TZVPPall (quadruple zeta from K on) with added diffuse functions, and with no counterpoise correction. Open shells are unrestricted, and so is a singlet where that lowers it. Each species has the spin that is lowest in ωB97M-V, which is the main method. ωB97M(2) is a double hybrid.", "CCSD(T)": "On restricted Hartree–Fock orbitals, in x2c-TZVPPall, plus MP2's change on going to x2c-QZVPPall with added diffuse functions. Hf to Hg instead have cc-pwCVTZ-PP and cc-pwCVQZ-PP, with core potentials. The valence is correlated, with any shells just under it, and the rest is frozen. It isn't extrapolated to a complete basis.", "thermal_terms": "An ideal gas at 1 bar, of rigid rotors with PBE0-D3(BJ)'s unscaled harmonic vibrations. The entropy of modes under about 100 cm⁻¹ is damped by Grimme's formula. Only one conformer counts, so entropies and free energies of floppy molecules are rough. All the methods share these terms, and the spin–orbit shift.", "charges_and_bond_orders": "Intrinsic charges and spin populations come from the DFT code's own form of intrinsic atomic orbitals, and bond orders are Wiberg–Mayer indices in similar orbitals.", "spin_orbit_coupling": "Only degenerate radicals' first-order lowering is counted, from their PBE0 orbitals, or for a free atom from the DFT code's built-in PBE atom."}, "check_against_measurements": "This kind of step is unchecked, as the check had no such case. On 16 measured enthalpies of reductive elimination (of H2, CH4, SiH4 or a halogen, mostly from groups 13 and 14), ωB97M-V is off by a mean of 11 kJ/mol (3.7%), and passes the marks that were set beforehand.", "check_of_the_search": "Of 139 random reactions that were searched again, with 2.5 times the effort and other random starts, 0 of 263 species and 2 of 32 saddles came out over 4 kJ/mol lower. The largest fall in a barrier was 41 kJ/mol (13%). The reaction enthalpies moved by a mean of 0.1 kJ/mol (0.04%). That leaves out 1 whose repeat hadn't ended.", "products_less_reactants": {"enthalpy_at_298_K_kJ_per_mol": {"ωB97M-V": 115.5, "PBE0-D3(BJ)": 122.0, "r²SCAN-D4": 117.5, "ωB97M(2)": 121.8, "CCSD(T)": 124.4}, "agreement": "The 5 values agree on its sign. They span 9 kJ/mol, or 8% of ωB97M-V's.", "its_parts_kJ_per_mol": {"ωB97M-V electronic energy": 135.0, "spin–orbit shift": 0.0, "PBE0-D3(BJ) zero-point energy": -24.2, "heating to 298 K": 4.7}, "PBE0-D3(BJ)_entropy_at_298_K_J_per_mol_K": 173, "ωB97M-V_Gibbs_energy_at_1_bar_kJ_per_mol": {"298 K": 64, "500 K": 29, "700 K": -5}, "D3(BJ)_dispersion's_part_of_PBE0's_value_kJ_per_mol": 15.6}, "barrier": {"path": "One step, in the reactant's spin, in which a hydrogen moves from the ligand's β carbon to the centre, through a four-membered ring. No other mechanism was searched, and one may be faster.", "search": "It's the lowest found in 24 tries with the learned potential OrbMol-v2, refined in PBE0-D3(BJ). Only the potential's own saddle, which lies close by, was followed downhill to both sides.", "check_against_measurements": "This reaction counts as unchecked, as the check had too few cases like it. A check on 9 measured activation energies (of β-hydride elimination from alkyls of B, Al and Ga, and of the decay of SiH4, Si2H6 and GeH4) missed its marks, as only 5 gave a saddle in PBE0. With ωB97M-V added for such saddles, 9 of the same cases give one, and ωB97M-V is off by a mean of 10 kJ/mol (6.3%), and most on Si2H6, whose saddle lies under its products. Its changes between like molecules are 83% off, and too few are clear for a verdict.", "from_the_separate_reactants_to_the_saddle_without_tunnelling": {"enthalpy_at_298_K_kJ_per_mol": {"ωB97M-V": 132.4, "PBE0-D3(BJ)": 126.7, "r²SCAN-D4": 114.9, "ωB97M(2)": 134.6, "CCSD(T)": 134.6}, "agreement": "The 5 values agree on its sign. They span 20 kJ/mol, or 15% of ωB97M-V's.", "its_parts_kJ_per_mol": {"ωB97M-V electronic energy": 147.9, "spin–orbit shift": 0.0, "PBE0-D3(BJ) zero-point energy": -14.2, "heating to 298 K": -1.3}, "PBE0-D3(BJ)_entropy_at_298_K_J_per_mol_K": -5, "ωB97M-V_Gibbs_energy_at_1_bar_kJ_per_mol": {"298 K": 134, "500 K": 134, "700 K": 134}, "D3(BJ)_dispersion's_part_of_PBE0's_value_kJ_per_mol": -0.1}, "saddle_in_PBE0-D3(BJ)": {"imaginary_wavenumber_cm⁻¹": 714, "breaking": [{"bond": "C–H", "length_Å": 1.649, "order": 0.29}, {"bond": "Ga–N", "length_Å": 2.033, "order": 0.54}], "forming": [{"bond": "Ga–H", "length_Å": 1.686, "order": 0.53}], "moving_hydrogen's_intrinsic_charge_e": -0.11, "centre's_intrinsic_charge_e": 0.42, "atoms_Å": "Ga 0.000 0.000 0.000; H -1.294 0.340 -0.764; H 1.170 -0.956 -0.313; C 2.844 2.875 1.547; C 2.304 1.681 0.769; C 2.726 1.795 -0.685; N 0.843 1.652 0.832; C 0.210 1.217 1.945; C 0.924 0.810 3.207; C -1.152 1.818 2.173; H 3.930 2.931 1.452; H 2.605 2.823 2.608; H 2.415 3.796 1.147; H 2.747 0.761 1.180; H 2.409 0.926 -1.263; H 3.811 1.876 -0.765; H 2.278 2.686 -1.132; H -0.363 -0.294 1.620; H 1.179 1.712 3.768; H 1.838 0.255 3.010; H 0.268 0.204 3.830; H -1.001 2.792 2.648; H -1.666 1.985 1.228; H -1.766 1.197 2.825"}}, "rates": {"method": "Transition-state theory for this one path, with no tunnelling or recrossing. It's capped where the step or its reverse would outrun the collisions of hard spheres 5 Å across. It's the forward rate alone, in the high-pressure limit, so a small molecule at a reactor's pressure can be far slower, and a surface far faster. The rates aren't checked against measurements, and an error of 10 kJ/mol changes one 8-fold at 300 °C. The methods share their entropies, whose error can be tenfold too, and isn't in the spread.", "200 °C": {"log10_of_the_rate_per_s": {"ωB97M-V": -1.8, "PBE0-D3(BJ)": -1.2, "r²SCAN-D4": 0.1, "ωB97M(2)": -2.0, "CCSD(T)": -2.0}, "spread_across_methods_in_powers_of_ten": 2.2, "in_ωB97M-V": {"set_by": "the saddle", "ΔH_kJ_per_mol": 132, "log10_of_the_prefactor_of_exp(−ΔH/RT)_per_s": 12.8}}, "300 °C": {"log10_of_the_rate_per_s": {"ωB97M-V": 0.9, "PBE0-D3(BJ)": 1.4, "r²SCAN-D4": 2.5, "ωB97M(2)": 0.7, "CCSD(T)": 0.7}, "spread_across_methods_in_powers_of_ten": 1.8, "in_ωB97M-V": {"set_by": "the saddle", "ΔH_kJ_per_mol": 132, "log10_of_the_prefactor_of_exp(−ΔH/RT)_per_s": 12.9}}, "400 °C": {"log10_of_the_rate_per_s": {"ωB97M-V": 2.7, "PBE0-D3(BJ)": 3.2, "r²SCAN-D4": 4.1, "ωB97M(2)": 2.6, "CCSD(T)": 2.6}, "spread_across_methods_in_powers_of_ten": 1.5, "in_ωB97M-V": {"set_by": "the saddle", "ΔH_kJ_per_mol": 132, "log10_of_the_prefactor_of_exp(−ΔH/RT)_per_s": 13.0}}}, "species": [{"species": "GaH2(NiPr2)", "name": "(diisopropylamido)dihydridogallium", "formula": "C6H16GaN", "spin": "singlet", "starts_relaxed": {"by the learned potential": 32, "by DFT, until clearly higher": 3}, "in_PBE0-D3(BJ)": {"bonds_to_the_centre": [{"ligand": "H", "count": 2, "distances_Å": {"Ga–H": 1.546}, "bond_order": 0.94, "relaxed_force_constant_N_per_m": 232, "ligand's_intrinsic_charge_e": -0.15}, {"ligand": "NiPr2", "count": 1, "distances_Å": {"Ga–N": 1.814}, "bond_order": 1.1, "relaxed_force_constant_N_per_m": 365, "ligand's_intrinsic_charge_e": -0.23}], "angles_degrees": {"H–Ga–H": [126], "H–Ga–N": [114, 119]}, "centre's_charge_e": {"intrinsic": 0.53, "Bader": 1.28}, "dipole_moment_D": 1.02, "highest_filled_level_eV": -6.24, "orbital_gap_eV": 5.4, "zero_point_energy_kJ_per_mol": 548.0, "entropy_at_298_K_J_per_mol_K": 432, "strongest_harmonic_infrared_bands_[cm⁻¹,km/mol]": [[740, 153], [1224, 141], [2002, 294], [3041, 73], [3123, 116]], "atoms_Å": "Ga 0.000 0.000 0.000; H 1.195 0.569 -0.800; H -0.494 0.501 1.379; C -0.796 -1.023 -3.121; C -0.656 -2.009 -1.968; C 0.719 -2.663 -1.974; N -0.954 -1.384 -0.682; C -2.081 -1.931 0.064; C -3.409 -1.751 -0.665; C -1.868 -3.386 0.468; H -1.794 -0.582 -3.133; H -0.622 -1.513 -4.082; H -0.068 -0.214 -3.022; H -1.394 -2.801 -2.128; H 0.803 -3.391 -1.167; H 0.911 -3.171 -2.922; H 1.499 -1.910 -1.835; H -2.141 -1.347 0.988; H -3.579 -0.698 -0.895; H -3.433 -2.310 -1.603; H -4.237 -2.108 -0.050; H -2.697 -3.739 1.084; H -0.944 -3.494 1.037; H -1.807 -4.042 -0.405"}}, {"species": "GaH3", "name": "gallium trihydride", "formula": "H3Ga", "spin": "singlet", "starts_relaxed": {"by the learned potential": 16, "by DFT, until clearly higher": 3}, "in_PBE0-D3(BJ)": {"bonds_to_the_centre": [{"ligand": "H", "count": 3, "distances_Å": {"Ga–H": 1.554}, "bond_order": 0.95, "relaxed_force_constant_N_per_m": 228, "ligand's_intrinsic_charge_e": -0.16}], "angles_degrees": {"H–Ga–H": [120]}, "centre's_charge_e": {"intrinsic": 0.47, "Bader": 1.18}, "dipole_moment_D": 0.0, "highest_filled_level_eV": -8.59, "orbital_gap_eV": 6.77, "zero_point_energy_kJ_per_mol": 49.2, "entropy_at_298_K_J_per_mol_K": 218, "strongest_harmonic_infrared_bands_[cm⁻¹,km/mol]": [[732, 157], [766, 275], [1989, 496]], "atoms_Å": "Ga 0.000 0.000 0.000; H 0.301 0.939 -1.200; H 1.107 -0.299 1.048; H -1.408 -0.639 0.152"}}, {"species": "iPrN=CMe2", "name": "N-isopropyl-2-propanimine", "formula": "C6H13N", "smiles": "CC(C)=NC(C)C", "spin": "singlet"}], "run_times": ["search over shapes, conformers and spins, with the learned potential OrbMol-v2, 3 runs (4 to 24 atoms): 14 to 190 s each on 4 vCPUs (AMD EPYC).", "PBE0-D3(BJ) relaxations and vibrations, in the DFT code, 2 runs (20 to 24 atoms): 37 to 318 s each on 8 vCPUs (AMD EPYC).", "single points in four functionals, with PBE0's charges and bond orders, in the DFT code, 3 runs (20 to 24 atoms): 65 to 183 s each on 8 vCPUs (AMD EPYC).", "PBE0-D3(BJ) relaxations and vibrations, in the DFT code (4 atoms): 41 s on 4 vCPUs (AMD EPYC).", "single points in four functionals, with PBE0's charges and bond orders, in the DFT code (4 atoms): 22 s on 4 vCPUs (AMD EPYC).", "CCSD(T) in a triple-zeta basis, and MP2 in a quadruple-zeta one, in the DFT code, 2 runs (24 atoms): 281 to 465 s each on 32 vCPUs (AMD EPYC).", "CCSD(T) in a triple-zeta basis, and MP2 in a quadruple-zeta one, in the DFT code (4 atoms): 6 s on 4 vCPUs (AMD EPYC).", "CCSD(T) in a triple-zeta basis, and MP2 in a quadruple-zeta one, in the DFT code (20 atoms): 142 s on 16 vCPUs (AMD EPYC).", "search for the saddle point, with the learned potential OrbMol-v2 (24 atoms): 708 s on 4 vCPUs (Intel Xeon).", "PBE0-D3(BJ) saddle search and vibrations, in the DFT code (24 atoms): 152 s on 8 vCPUs (AMD EPYC)."]}